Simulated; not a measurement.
{"what": "The passage of one Ar atom from the gas through monolayer InSe with no defect.", "series": ["Gases through monolayer InSe with no defect (the gas changes)", "Ar through openings in monolayer InSe (the opening changes)", "Ar through sheets with no defect (the sheet changes)"], "method": "Plane-wave PAW DFT in VASP 6.6.1, with Gaussian smearing of 0.01 eV, and a correction of the energy for the cell's dipole. Structures, and every value that names no other method, are from r²SCAN+rVV10 on Γ alone, at its own lattice constant. Structures, paths and vibrations are on quicker settings (450 eV, coarser grids and softer datasets), and the values under energies are single points at 500 eV. At each minimum and top the next lower total moment was tried too. So was the next higher, if the free guest and the empty sheet have that much, if moments were opposed, or if the gap for turning a spin was under 1.2 eV. Where a low-lying state had two or more unpaired electrons on separate atoms, one start with those opposed was tried as well. The values of HSE06+D3(BJ), rev-vdW-DF2, RPBE+D3(0) are single points at those structures, from r²SCAN+rVV10's lowest spin state and any of another total within 0.4 eV, and not their own minima or saddles. D3 is added by the library dftd3, with no three-body term. Each value under energies includes the change that r²SCAN+rVV10 gave on a shifted 2×2 k-mesh. The periodic cell is neutral, with one guest, and the sheet free-standing, with no substrate or field. Spin is collinear, with no spin–orbit coupling. Energies are static, with no zero-point or thermal terms, except where they say so.", "search": "The learned potential PET-MAD-S 1.6 proposed the structures. It relaxed the gas from 36 random places and turns within the sheet, each at a fixed height and within 2.5 Å of the cell's middle, and from ten above it. From 4 of the lowest of those in which the gas and the sheet stayed whole, it pulled the gas out to both sides, which gave 4 whole ways through. r²SCAN+rVV10 followed the lowest from end to end, by our own optimiser: each image was relaxed across the path, with a spring to its proposed place, and the saddles of any highest humps were then converged with no spring. A saddle's order was tested only in the gas's own vibrations. Minima were relaxed in r²SCAN+rVV10 with every atom free and the cell fixed. No way was tried on which the gas comes out in pieces or changes atoms with the sheet, and reactions weren't searched for, so a lower route or minimum may exist.", "lab_check": "This kind missed four of its five marks against measurements, in r²SCAN+rVV10, one of them only for want of two rates. The barriers out of bilayer silica's cage for Ar, Kr and Xe are 1% under, 11% over and 22% over those that we infer from release temperatures on Ru (Zhong et al., Adv. Funct. Mater. 29, 1806583), so their rise from Ar to Xe is 57% too steep. Ten wells on graphene are 19% deeper in all than values scaled from graphite's, and neon's twice as deep. Three wells' heights are within 4%. Of twelve measured limits on rates through perfect sheets, ten are met, and for two we have no rate. We found no measured barrier for a known vacancy, boundary or hole, so those are unchecked.", "known_errors": "The search can miss a lower path or minimum. Eight random cases were searched again, harder and from another seed: seven gave the same within 2 meV, and one a top 16% higher. In cells 1.8 times as large, three cases on graphene and h-BN had tops and wells within 7%. The other functionals are at the main one's lattice constant, so part of their spread is strain. In graphene and h-BN, RPBE gains about 0.8 eV for each Å by which the sheet's bonds lengthen in all, which can be most of a low barrier, and rev-vdW-DF2 a third of that. On the chalcogenides that turns the relaxations' noise into up to 0.01 eV, or all of helium's well. ", "definitions": "Energies count from the free, relaxed gas and the empty sheet, unless they say otherwise. The path runs from above the sheet to below it. A height is that of the gas's centre of mass over the sheet's middle plane, as that lies about the opening. A well is a minimum in which the gas is whole, and none of its atoms lies within 1.2 times their covalent radii's sum of one of the sheet's. A minimum that fails that test counts as bonded, but for a noble gas's. The energy that is simply called the well's is that of the lowest before the path's first hump, or where the faces are alike, of any deeper one after its last, whose mirror image would come first. One within the opening is any between the first and last humps, and can lie outside the sheet. The contacts are the shortest, and the tightest for the atoms' covalent radii, and needn't be whole shells. An element's widening is the mean move, away from the gas and within the sheet's plane, of its atom that is nearest to the gas and any up to 0.3 Å further.", "empty_sheet": {"cell": "In32Se32", "lattice_constant_A": 4.01, "faces_are_alike": true, "widest_straight_channel_radius_to_the_nuclei_A": 2.31, "cell_moment_muB": 0, "gap_between_the_cells_levels_at_Γ_eV": {"r²SCAN+rVV10": 2.15, "HSE06+D3(BJ)": 2.51}}, "free_gas": {"moment_muB": 0}, "energies": {"top_over_the_free_gas_eV": {"r²SCAN+rVV10": 4.96, "HSE06+D3(BJ)": 4.98, "rev-vdW-DF2": 4.78, "RPBE+D3(0)": 5.3}, "well_over_the_free_gas_eV": {"r²SCAN+rVV10": -0.084, "HSE06+D3(BJ)": -0.115, "rev-vdW-DF2": -0.077, "RPBE+D3(0)": -0.079}, "well_within_the_opening_over_the_free_gas_eV": {"r²SCAN+rVV10": 2.28, "HSE06+D3(BJ)": 2.35, "rev-vdW-DF2": 2.23, "RPBE+D3(0)": 2.58}, "top_over_the_well_eV": {"r²SCAN+rVV10": 5.04, "HSE06+D3(BJ)": 5.1, "rev-vdW-DF2": 4.86, "RPBE+D3(0)": 5.37}, "top_over_the_well_within_the_opening_eV": {"r²SCAN+rVV10": 2.68, "HSE06+D3(BJ)": 2.63, "rev-vdW-DF2": 2.55, "RPBE+D3(0)": 2.71}}, "agreement": {"top_over_the_free_gas": "The 4 functionals span 0.52 eV (10% of r²SCAN+rVV10's value), and agree on the sign.", "well_over_the_free_gas": "The 4 functionals span 0.038 eV (45% of r²SCAN+rVV10's value), and agree on the sign."}, "the_gas's_vibrations_per_cm": {"about": "Harmonic, with the sheet held still, and negative where imaginary. Those under about 100 are within the noise.", "at_the_top": [297, 299], "along_the_path": -101}, "what_zero_point_energy_would_add_to_the_top_eV": 0.037, "rates": {"about": "Passages a second through one opening, from the gas at 1 bar, by harmonic transition-state theory with no tunnelling: the prefactor times exp(−top/kT). The prefactor has the ideal gas's free energy, and its vibrations and zero-point energy, free and at the top, with the sheet held still and soft or imaginary modes taken as at least 50 cm⁻¹. It counts one saddle, however many alike there are, and assumes that the opening is empty, so it's rough, by a factor of ten or more. A method whose rate would exceed that at which the gas arrives at the channel is left out.", "at_25_C": {"the_gas's_entropy_J_per_mol_K": 155, "log10_of_arrivals_per_s": 8.6, "log10_of_the_prefactor_per_s": 5.4, "log10_of_the_rate_per_s": {"r²SCAN+rVV10": -78.4, "HSE06+D3(BJ)": -78.8, "rev-vdW-DF2": -75.4, "RPBE+D3(0)": -84.2}, "spread_in_decades": 8.8}, "at_400_C": {"the_gas's_entropy_J_per_mol_K": 172, "log10_of_arrivals_per_s": 8.4, "log10_of_the_prefactor_per_s": 5.6, "log10_of_the_rate_per_s": {"r²SCAN+rVV10": -31.5, "HSE06+D3(BJ)": -31.6, "rev-vdW-DF2": -30.2, "RPBE+D3(0)": -34.0}, "spread_in_decades": 3.9}}, "well_before_the_top": {"height_A": 5.88, "closest_contacts_A": ["Ar to Se 3.93", "Ar to Se 3.95", "Ar to Se 3.96", "Ar to In 4.48"], "bader_charge_e": -0.01, "largest_move_of_a_sheet_atom_A": 0.01, "cell_moment_muB": 0, "gap_between_the_cells_levels_at_Γ_eV": {"r²SCAN+rVV10": 2.14, "HSE06+D3(BJ)": 2.51}}, "well_within_the_opening": {"height_A": 0.0, "closest_contacts_A": ["Ar to In 2.94", "Ar to In 2.94", "Ar to In 2.94", "Ar to In 2.94", "Ar to In 2.94", "Ar to In 2.94"], "bader_charge_e": -0.14, "widening_A": {"In": 0.25}, "largest_move_of_a_sheet_atom_A": 0.26, "cell_moment_muB": 0, "gap_between_the_cells_levels_at_Γ_eV": {"r²SCAN+rVV10": 1.97, "HSE06+D3(BJ)": 2.34}}, "top_of_the_path": {"height_A": 2.01, "closest_contacts_A": ["Ar to In 2.69", "Ar to In 2.69", "Ar to In 2.69", "Ar to Se 2.80", "Ar to Se 2.80", "Ar to Se 2.80"], "bader_charge_e": -0.11, "widening_A": {"In": 0.32, "Se": 0.44}, "largest_move_of_a_sheet_atom_A": 0.44, "cell_moment_muB": 0, "gap_between_the_cells_levels_at_Γ_eV": {"r²SCAN+rVV10": 1.88, "HSE06+D3(BJ)": 2.25}, "energy_of_deforming_the_sheet_alone_eV": 1.85}, "path": {"about": "In r²SCAN+rVV10 on the quicker settings and the coarser mesh, with the smearing's entropy. Here energies count from the first image, in which the gas is already near the sheet, at about -0.08 eV from the free gas. The images include the saddles that were climbed. The others are only roughly relaxed, on springs, and can lie a few per cent over those. Of two humps that mirror each other only one was climbed. ", "images_height_A": [5.68, 5.15, 4.64, 4.14, 3.63, 3.1, 2.57, 2.01, 1.53, 1.01, 0.51, 0.0, -0.5, -1.01, -1.52, -2.04, -2.56, -3.09, -3.62, -4.14, -4.64, -5.15, -5.68], "images_eV": [0.0, 0.08, 0.36, 0.97, 1.96, 3.27, 4.44, 4.93, 4.59, 3.68, 2.7, 2.27, 2.69, 3.67, 4.59, 4.93, 4.45, 3.28, 1.97, 0.97, 0.36, 0.08, 0.0], "saddles": [{"height_A": 2.01, "eV": 4.93}]}, "structures": {"about": "Cartesian positions in Å, from r²SCAN+rVV10, of the guest and then of 24 of the sheet's atoms about its way.", "cell": [[16.041, 0.0, 0.0], [-8.021, 13.892, 0.0], [0.0, 0.0, 19.0]], "empty": ["In 0.00 2.32 1.39", "In 0.00 2.31 -1.39", "Se 2.00 1.16 2.68", "Se 2.01 1.16 -2.68", "Se 0.00 4.63 2.68", "Se 0.00 4.63 -2.68", "In 2.01 -1.16 1.39", "In 2.01 -1.16 -1.39", "Se 4.01 -2.32 2.68", "Se 4.01 -2.32 -2.68", "In 4.01 2.32 1.39", "In 4.01 2.31 -1.39", "Se -4.01 -2.32 2.68", "Se -4.01 -2.32 -2.68", "In -4.01 2.32 1.39", "In -4.01 2.32 -1.39", "Se -2.01 1.16 2.68", "Se -2.01 1.16 -2.68", "In 0.00 -4.63 1.39", "In 0.00 -4.63 -1.39", "In -2.01 -1.16 1.39", "In -2.01 -1.16 -1.39", "Se 0.00 -2.32 2.68", "Se 0.00 -2.32 -2.68"], "well_before_the_top": ["Ar 0.04 2.32 5.88", "In 0.00 2.32 1.40", "In 0.00 2.32 -1.38", "Se 2.01 1.15 2.68", "Se 2.00 1.16 -2.68", "Se 0.00 4.64 2.68", "Se 0.00 4.63 -2.68", "In 2.01 -1.16 1.39", "In 2.01 -1.16 -1.39", "Se 4.01 -2.32 2.68", "Se 4.01 -2.32 -2.69", "In 4.01 2.32 1.39", "In 4.01 2.32 -1.39", "Se -4.01 -2.32 2.68", "Se -4.01 -2.32 -2.68", "In -4.01 2.32 1.39", "In -4.01 2.32 -1.39", "Se -2.01 1.16 2.69", "Se -2.00 1.16 -2.68", "In 0.00 -4.63 1.39", "In 0.00 -4.63 -1.39", "In -2.00 -1.16 1.39", "In -2.01 -1.16 -1.39", "Se 0.00 -2.31 2.68", "Se 0.00 -2.32 -2.68"], "well_within_the_opening": ["Ar 0.00 0.00 0.00", "In 0.00 2.57 1.43", "In 0.00 2.57 -1.43", "Se 2.00 1.16 2.57", "Se 2.00 1.15 -2.57", "Se 0.00 4.77 2.84", "Se 0.00 4.77 -2.84", "In 2.23 -1.28 1.43", "In 2.22 -1.28 -1.43", "Se 4.13 -2.39 2.84", "Se 4.13 -2.38 -2.84", "In 4.04 2.33 1.38", "In 4.04 2.33 -1.38", "Se -4.13 -2.39 2.84", "Se -4.13 -2.38 -2.84", "In -4.04 2.33 1.38", "In -4.04 2.33 -1.38", "Se -2.00 1.16 2.57", "Se -2.00 1.15 -2.57", "In 0.00 -4.66 1.39", "In 0.00 -4.66 -1.38", "In -2.23 -1.28 1.43", "In -2.22 -1.28 -1.43", "Se 0.00 -2.31 2.57", "Se 0.00 -2.31 -2.57"], "top_of_the_path": ["Ar 0.00 0.00 2.13", "In 0.00 2.63 1.57", "In 0.00 2.39 -1.21", "Se 2.38 1.38 2.64", "Se 1.98 1.14 -2.46", "Se 0.00 4.86 2.87", "Se 0.00 4.61 -2.67", "In 2.28 -1.32 1.57", "In 2.07 -1.19 -1.21", "Se 4.21 -2.43 2.87", "Se 3.99 -2.30 -2.67", "In 4.25 2.45 1.28", "In 4.11 2.37 -1.46", "Se -4.21 -2.43 2.87", "Se -3.99 -2.30 -2.67", "In -4.25 2.45 1.28", "In -4.11 2.37 -1.46", "Se -2.38 1.38 2.64", "Se -1.98 1.14 -2.46", "In 0.00 -4.91 1.28", "In 0.00 -4.75 -1.46", "In -2.28 -1.32 1.57", "In -2.07 -1.19 -1.21", "Se 0.00 -2.75 2.64", "Se 0.00 -2.29 -2.46"]}, "run_times": ["r²SCAN+rVV10 relaxations of the perfect sheet's unit in VASP, at eight lattice constants (4 atoms): 684 s on 32 vCPUs (Intel Xeon).", "r²SCAN+rVV10 relaxation in VASP, with any trials of other spin states, 5 runs (64 to 65 atoms): 212 to 571 s each on 32 vCPUs (AMD EPYC, Intel Xeon).", "a search for resting places and paths, by the learned potential PET-MAD-S 1.6 (65 atoms): 225 s on 8 vCPUs (AMD EPYC).", "r²SCAN+rVV10 relaxation of one image across its path, in VASP, 23 runs (65 atoms): 214 to 611 s each on 16 vCPUs (AMD EPYC, Intel Xeon).", "r²SCAN+rVV10 search for a saddle in VASP, with the guest's vibrations and any trials of other spin states there (65 atoms): 463 s on 32 vCPUs (AMD EPYC).", "single points in VASP, with any trials of other spin states, by r²SCAN+rVV10, rev-vdW-DF2, RPBE+D3(0), 4 runs (64 to 65 atoms): 2,363 to 2,716 s each on 16 vCPUs (AMD EPYC, Intel Xeon).", "single points in VASP, with any trials of other spin states, by r²SCAN+rVV10, HSE06+D3(BJ), 4 runs (64 to 65 atoms): 1,025 to 1,469 s each on 32 vCPUs (AMD EPYC, Intel Xeon).", "single points in VASP, with any trials of other spin states, by r²SCAN+rVV10 (64 atoms): 624 s on 16 vCPUs (AMD EPYC).", "single points in VASP, with any trials of other spin states, by r²SCAN+rVV10, rev-vdW-DF2, RPBE+D3(0) (1 atoms): 241 s on 8 vCPUs (AMD EPYC).", "single points in VASP, with any trials of other spin states, by r²SCAN+rVV10, HSE06+D3(BJ) (1 atoms): 176 s on 8 vCPUs (AMD EPYC).", "single points in VASP, with any trials of other spin states, by r²SCAN+rVV10 (1 atoms): 88 s on 8 vCPUs (AMD EPYC)."]}